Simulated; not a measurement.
{"formula": "SrPtSn2", "space_group": "P2_1/m", "property": "plasma frequency and Fermi velocity", "method": {"name": "r²SCAN", "program": "The DFT code and BoltzTraP2 26.3.1", "known_error": "In our tests on 28 metals, its plasma frequencies missed the measured ones by 13% in the median and were mostly too high, most of all in the magnets Fe and FeSn, at 1.7 and 2.6 times the measured."}, "notes": ["BoltzTraP2 interpolated the bands from 2032 irreducible k-points. The sums over the Fermi surface are at 300 K, without spin–orbit coupling. The plasma frequency is Drude's, unscreened. All electrons are taken to have one mean free path λ, which isn't calculated. Correlations that make electrons heavier are left out."], "values": {"plasma_frequency_eV": 4.36, "rms_fermi_velocity_1e5_m_per_s": 6.98, "resistivity_times_mean_free_path_1e-16_ohm_m2": 18.9, "lowest_plasma_frequency_eV": 3.36, "highest_plasma_frequency_eV": 5.03, "resistivity_times_mean_free_path_along_best_axis_1e-16_ohm_m2": 14.2, "resistivity_times_mean_free_path_along_worst_axis_1e-16_ohm_m2": 28.9}, "structure": {"cell": {"a": 4.688, "b": 4.62, "c": 9.971, "beta": 103.41}, "sites": [["Sr", "2e", 0.1127, 0.25, 0.221], ["Pt", "2e", 0.3207, 0.25, 0.6422], ["Sn", "2e", 0.4518, 0.25, 0.9135], ["Sn", "2e", 0.7505, 0.25, 0.4999]], "relaxed_in": "r²SCAN", "starting_structure": "a calculated one from the Open Quantum Materials Database"}, "ground_state": {"method": "r²SCAN", "program": "dft", "energy_above_hull_meV_per_atom": 0, "magnetic_order": "none"}, "notes_on_the_results": {"notes": ["The plasma frequency is 5.03 eV along b, 4.52 along a and 3.36 normal to the ab plane, with a root mean square of 4.36. On their own k-mesh, these sums have 0.39 states per eV and atom at the Fermi level.", "The resistivity times λ is 14.2 × 10⁻¹⁶ Ω m² along b, 18.5 along a and 28.9 normal to the ab plane, with a harmonic mean of 18.9.", "The remaining notes are on the crystal's structure and ground state.", "The crystal's structure is within 0.1 Å of space group Cmcm."]}, "run_times": {"this_property": ["r²SCAN single point with band energies, 7 runs (8 atoms, 224 k-points): from 14 s (bands at 111 k-points) to 35 s (bands at 2,032 k-points) on 16 vCPUs (AMD EPYC), summing to 2.3 min.", "BoltzTraP2, band interpolation and Boltzmann transport, 4 runs (8 atoms, 5 bands): from 7 s (111 irreducible k-points) to 27 s (2,032 irreducible k-points) on 4 vCPUs (AMD EPYC), summing to 50 s.", "Together these used 41 vCPU-minutes."]}}